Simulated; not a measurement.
{"formula": "La2ZnSb4", "space_group": "P-4m2", "property": "orbital make-up of the electronic states", "method": {"name": "r²SCAN+rVV10, with Löwdin's projections of the states", "program": "our DFT code", "known_error": "In our tests on 61 crystals, our DFT code and VASP agreed within 0.05 eV on a centre and 1 point on a share nine times in ten, but another choice of orbitals often changes a share by 10 to 60% of itself, and typically moves a centre by 0.1 eV, or by 0.3 for an early metal's d and 0.7 for a metal's p."}, "notes": ["Our DFT code projects the states on free atoms' orbitals, made orthogonal by Löwdin's method, and our own script averages over energy, so counts and shares are approximate.", "A shell's centre is the mean energy of the middle 80% of its filled states, over all its element's atoms, and its marks are the means around their 10% and 90% points. Its count includes its share of the bonds, so a formally empty shell has one too.", "In our tests against measurement (in arXiv:1505.05245 and arXiv:2007.11150), r²SCAN put the d states of Zn and Cd 1.6 to 3.2 eV too high.", "Energies are from the Fermi level, and states are counted down to −12 eV, or −17 for La 5d, Zn 3d, Sb 5s and Sb 5p. A shell may have gaps between its marks, so its centre is a mean and needn't be a level. Weight in a distant band can pull a mark far out, and the centre too.", "Densities of states are of both spins, and are converged to about 5%, except beside narrow peaks and in dips. Those at the Fermi level are averaged over about 0.1 eV, so beside a steep edge they take in its tail.", "The rest of the states lies in shells that aren't named, such as most elements' outer s, or in no orbital, as between the atoms. Most metals' empty p shells aren't projected on, so their neighbours' counts and shares take in part of that weight.", "The d shell of La is wide enough to take in part of the neighbours' states, so its weight in the filled states and at the Fermi level can be too high.", "The f shell of La is empty in the free atom, so its count is mixed in from other states, and its weight in the filled states and at the Fermi level depends much on the projection.", "These states are calculated without spin–orbit coupling, which would split Sb 5p."], "values": {"filled_shells": {"La 5d": {"electrons_per_atom": 2.2, "centre_eV": null, "lower_mark_eV": null, "upper_mark_eV": -0.8}, "La 4f": {"electrons_per_atom": 0.2, "centre_eV": -1.34, "lower_mark_eV": -4.8, "upper_mark_eV": -0.2}, "Zn 3d": {"electrons_per_atom": 9.9, "centre_eV": -7.58, "lower_mark_eV": -7.9, "upper_mark_eV": -7.3}, "Sb 5s": {"electrons_per_atom": 1.6, "centre_eV": -9.05, "lower_mark_eV": -10.5, "upper_mark_eV": -5.5}, "Sb 5p": {"electrons_per_atom": 3.6, "centre_eV": -2.3, "lower_mark_eV": -5.2, "upper_mark_eV": -0.7}}, "states_at_the_fermi_level_per_eV_per_atom": 0.37, "mean_states_per_eV_per_atom_in_ranges_from_the_fermi_level": {"−1.5 to 0 eV": 0.65, "−0.3 to 0 eV": 0.33, "0 to 0.3 eV": 0.26, "0 to 1.5 eV": 0.25}, "shares_at_the_fermi_level_percent": {"Sb 5p": 69, "La 5d": 15, "La 4f": 7, "Sb 5s": 4, "Zn 3d": 1, "the rest": 4}, "states_at_the_fermi_level_per_eV_per_atom_of_its_element": {"La 5d": 0.19, "La 4f": 0.096, "Zn 3d": 0.014, "Sb 5s": 0.025, "Sb 5p": 0.45}}, "structure": {"cell": {"a": 4.412, "c": 10.22}, "sites": [["La", "2g", 0, 0.5, 0.2475], ["Zn", "1a", 0, 0, 0], ["Sb", "1c", 0.5, 0.5, 0.5], ["Sb", "1d", 0, 0, 0.5], ["Sb", "2g", 0, 0.5, 0.854]], "relaxed_in": "r²SCAN+rVV10", "starting_structure": "a calculated one from the Materials Project"}, "ground_state": {"method": "r²SCAN+rVV10", "program": "our DFT code", "energy_above_hull_meV_per_atom": 0, "magnetic_order": "none"}, "notes_on_the_results": {"notes": ["Part of La 5d lies far down, among the s bands, which pull its lower mark down to −8.3 eV, and can pull its centre too, which comes out at −2.54 eV, so neither is given as a value.", "Within 1.5 eV of the Fermi level the density of states, per eV and atom and averaged over about 0.1 eV, is highest (1.28) at −1.20 eV. It stays above half of that from −2.63 to −0.88 eV, which reaches beyond those 1.5 eV. Within 1.5 eV of the Fermi level it is lowest (0.16) at +0.40 eV."]}, "run_times": {"this_property": ["Our DFT code, r²SCAN+rVV10 single point with density of states (7 atoms, 256 k-points, 1,575-point k-mesh for the density of states): 27 s on 16 vCPUs (AMD EPYC)."]}}